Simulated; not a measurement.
{"formula": "SnGeTe2", "space_group": "R-3m", "property": "dielectric response", "method": {"name": "r²SCAN perturbation theory for the field, and r²SCAN+rVV10 finite displacements for the vibrations, at 0 K", "program": "dft", "known_error": "In our tests against measurements, in r²SCAN, electronic permittivities were typically 5% off (81 crystals)."}, "notes": ["The remaining notes are on the crystal's structure and ground state.", "With spin–orbit coupling a gap in r²SCAN+rVV10 is usually too narrow, so it needn't be nearer the real one than the gap without."], "caution": "Some of these results are doubtful; see the notes after them.", "structure": {"cell": {"a": 4.337, "c": 21.304}, "sites": [["Sn", "3a", 0, 0, 0], ["Ge", "3b", 0, 0, 0.5], ["Te", "6c", 0, 0, 0.2443]], "relaxed_in": "r²SCAN+rVV10", "starting_structure": "a calculated one from the Alexandria database"}, "values": {"static_permittivity": null, "electronic_permittivity": null, "ionic_permittivity": null, "refractive_index": null, "principal_refractive_indices": null, "birefringence": null, "reflectance_below_the_gap": null, "electronic_polarisability_Å3_per_formula_unit": null, "static_permittivity_tensor": null, "electronic_permittivity_tensor": null, "born_charges_e": null, "infrared_active_frequencies_cm-1": null, "permittivity_that_each_adds": null, "other_optical_frequencies_cm-1": null, "highest_polar_longitudinal_frequency_cm-1": null}, "ground_state": {"method": "r²SCAN+rVV10", "program": "dft", "energy_above_hull_meV_per_atom": 36, "magnetic_order": "none"}, "notes_on_the_results": {"notes": ["The numbers that follow are only as calculated, and are too unsure to count as results. In r²SCAN+rVV10 the least direct gap is only 0.22 eV, under our limit of 0.3 eV, below which the response to a field may not be converged.", "Electronic permittivity ε∞, with the ions held: 68.85 in the plane of a and b and 70.92 along c, with a mean of 69.54. Well below the gap and above the vibrations, the mean gives a refractive index of 8.339, and the birefringence is 0.124, with the higher index for a field along c. The least direct gap is only 0.22 eV in r²SCAN, whose gaps are usually too narrow, so the electronic permittivity and the figures that follow from it may be too large. In our tests r²SCAN's ε∞ was 7% above measurement in GaAs, but 29% in Cu₂O, whose band edge has d states.", "Born charges in e, as means over directions: Sn +8.39 (principal values +7.84, +7.84 and +9.48), Ge +9.48, Te −8.93.", "The static permittivity is too unsure to count as a result. A vibration at Γ is imaginary, at 82i cm⁻¹, so in r²SCAN+rVV10 the crystal would distort, unless zero-point motion or heat holds it. The ions' response holds only at a minimum. Moving the atoms along the vibration at 82i cm⁻¹ would lower the space group to Cm or C2, or further, depending on how its components are combined. From the electrons and the real vibrations alone, the static permittivity would be 68.9 in the plane of a and b and 71.3 along c, with a mean of 69.7.", "Optical vibrations at Γ, without the longitudinal shift, in cm⁻¹: 82i* (×2), 73i*, 85* (×2), 105 (×2), 114, 143*. Those marked * are infrared-active. The lowest optical vibration's kinetic energy is 42% Ge, 40% Te and 18% Sn, and the highest one's 57% Ge and 43% Sn. With the field that a long polar wave brings, the highest frequency in any direction is 144 cm⁻¹, and that vibration's kinetic energy is 69% Ge and 30% Sn.", "Spin–orbit coupling closes the gap in r²SCAN+rVV10, so these values, which leave it out, may be far off.", "The remaining notes are on the crystal's structure and ground state.", "In r²SCAN+rVV10, a gap as narrow as this crystal's is often half the real one, or less."]}, "run_times": {"this_property": ["r²SCAN+rVV10 finite-difference Γ-point phonons with their ground state (4 atoms, 392 k-points): 16 s on 16 vCPUs (AMD EPYC).", "r²SCAN DFPT permittivity and Born charges with their ground state (4 atoms, 392 k-points, 1,568-point k-mesh for the density and further k-points of its own for the field's response): 3.8 min on 16 vCPUs (Intel Xeon).", "Together these used 64 vCPU-minutes."]}}